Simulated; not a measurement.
{"formula": "Ag2SO4", "space_group": "Fddd", "property": "point defect", "of": {"defect": "Sr on Ag's site"}, "method": {"name": "r²SCAN supercell at one k-point, searched from several starting structures in PBEsol, corrected for its size, and set against HSE06's band edges", "program": "VASP 6.6.1, with our DFT code for the band edges and the permittivity, and pydefect 0.10.1 for the correction", "known_error": "Twenty donors' levels were 0.15 eV from measured ones on average, but the seven deeper than 0.1 eV were 0.4 off and the worst 1.4; formation energies were 0.5 eV off for Schottky and Frenkel pairs, nearly all in halides, and a like calculation of neutral oxygen vacancies was 0.8 eV off."}, "notes": ["Charges from +1 to −1 were calculated, in a supercell of 56 atoms whose images lie 10.0 Å apart. There, at one mean-value k-point, away from Γ, VASP relaxed ten defect structures with PBEsol, and then, with r²SCAN, the best at each charge that the defect held. A relaxation stops, often at its first step in the second functional, once it is predicted to gain under 4 meV more in the first or 8 meV in the second, and that gain is counted. One that runs out of steps may have up to 50 meV left. The size correction (after Kumagai and Oba) uses a static permittivity of 6.1 to 15.6 by axis.", "Only the nearest neighbours are listed, so longer bonds may be left out.", "The remaining notes are on the crystal's structure and ground state.", "r²SCAN puts Cu's and Ag's filled d levels too high, so such a compound's gap is typically 0.8 to 1.5 eV too narrow, and can close."], "caution": "Some of these results are doubtful; see the notes after them.", "structure": {"origin_choice": 2, "cell": {"a": 5.573, "b": 10.963, "c": 12.541}, "sites": [["Ag", "16f", 0.125, 0.4263, 0.125], ["S", "8a", 0.125, 0.125, 0.125], ["O", "32h", 0.0267, 0.2955, 0.4436]], "relaxed_in": "r²SCAN", "starting_structure": "a measured one from the Crystallography Open Database"}, "values": {"stable_charges": null, "transition_levels": null, "formation_energy_with_fermi_level_at_valence_band_top_eV": null, "formation_energy_with_fermi_level_in_mid_gap_eV": null}, "ground_state": {"method": "r²SCAN", "program": "our DFT code", "energy_above_hull_meV_per_atom": 0, "magnetic_order": "none"}, "notes_on_the_results": {"notes": ["The band edges are HSE06's, by our DFT code, 3.0 eV apart. Aligned by the mean electrostatic potential, HSE06's valence-band top lies 0.88 eV below r²SCAN's, and its conduction-band bottom 0.49 eV above r²SCAN's, whose gap is 1.64 eV with the supercell's settings. Unless it is said below, a deep level stays put while those edges move, so its depth changes by that edge's shift.", "The defect's levels aren't settled, since at a charge of −1 the whole cell rearranged. Started from the same rearrangement, the perfect supercell gains nothing that matters in PBEsol, so the rearrangement is the defect's own, and reaches too far for this cell.", "The study goes on without counting those runs of the defect, so none of the numbers below is settled. That leaves no calculated state at a charge of −1, though one there may be stable. It may lie far lower, so any formation energy below may be far too high, and any charge beyond those that were calculated is a guess. As the Fermi level rises through the gap, the defect's charge goes from +1 to 0. (+1/0) is shallow: no deeper state of its electron was found, and a hydrogen-like model with a calculated band mass of 0.47 free-electron masses binds it by roughly 0.063 eV.", "At a charge of +1, it has 6 O at 2.48 to 2.60 Å, where Ag had 6 O at 2.36 to 2.71 Å.", "Formation energy, not settled: 1.74 eV with the Fermi level in mid-gap (0.24 eV at the valence-band top and 3.18 eV at the conduction-band bottom), under the conditions of growth that favour the defect most, with chemical potentials, counted from the elements at 0 K, of −8.23 eV for Sr and −0.30 eV for Ag, in equilibrium with solid Ag₃SO₄ from our own calculations and solid SrSO₄ from the Materials Project.", "At a charge of −1 at least one starting structure didn't settle, or rearranged the whole cell, and is left out. At a charge of −1 the extra electrons spread widely from each of the search's usual starting structures that settled in PBEsol, whose conduction band lies too low. So four distorted starting structures were relaxed again at a k-point where that band lies 1.09 eV higher. The lowest structure that kept those electrons localised is the best at that charge back at the usual k-point, but its distortion reaches too far for this cell. A DX centre isn't ruled out.", "These further numbers aren't settled. A state at a charge of −1 isn't counted, since the whole cell rearranged. If it is counted, then by r²SCAN's own states, at +1 and −1, (+1/−1) lies 0.59 eV below the conduction-band bottom.", "The remaining notes are on the crystal's structure and ground state.", "Its cell's b ends 7% longer than in the measured structure from which it began, which is beyond the usual error."]}, "run_times": {"this_property": ["Our DFT code, r²SCAN single point (14 atoms, 4×4×4 k-mesh): 10 s on 4 vCPUs (AMD EPYC).", "Our DFT code, HSE06 single point with band energies (14 atoms, 4×4×4 k-mesh, bands at 1 k-point): 40 s on 16 vCPUs (AMD EPYC).", "Our DFT code, r²SCAN single point with band energies (14 atoms, 162 k-points, bands at 4 k-points): 15 s on 4 vCPUs (AMD EPYC).", "Our DFT code, r²SCAN DFPT Γ-point phonons, permittivity and Born charges with their ground state (14 atoms, 96 k-points, further k-points of its own for the field's response): 38 s on 16 vCPUs (AMD EPYC).", "pydefect, finite-size charge corrections, 11 runs: 2 to 4 s each on 4 vCPUs (Intel Xeon), summing to 26 s.", "Its runs, timed or not, include those on the perfect crystal, and any on an element, but not those behind its hull of competing phases."]}}